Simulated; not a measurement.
{"property": "capture of carriers at a defect's level", "host": "rutile TiO₂", "formula": "TiO2", "space_group": "P4_2/mnm", "defect": "Cr on a site of Ti", "symbol": "Cr_Ti", "level": "(+1/0)", "series": ["Capture at the levels of Cr_Ti in rutile TiO₂", "Capture at the (+1/0) level of Cr_Ti in rutile TiO₂, alone and with a neighbouring defect", "Capture at the (+1/0) level of defects on a site of Ti in rutile TiO₂", "Capture at the (+1/0) level of Cr on a cation's site, in several hosts"], "method": "Every value is calculated by DFT, and not measured, in our plane-wave PAW DFT code. Each is under its method's name: the screened hybrid HSE06; DD-r²SCAN, which is r²SCAN with a share of 1/ε∞ = 0.143 of unscreened exact exchange; the middle-range hybrid HISS; or plain r²SCAN, whose gap is too narrow. The cell has 144 sites, on r²SCAN's lattice, with one mean-value k-point and smooth cutoffs centred on 510 eV (HSE06 and HISS) and 540 eV (DD-r²SCAN and r²SCAN). Each charge's start came from a search of many sites, shapes and spins in r²SCAN and HSE06. HSE06 relaxed those starts. To find two states that a downhill path joins, one charge's structure is then given the other charge and relaxed. Each method relaxed both states at those spins, and followed each along the line through the minima, with closed shells kept unpolarised. Lower electronic states were searched for at both minima's structures, and not at the other points. The points take a looser SCF tolerance than the default, which moved a test's energy by under 0.2 meV. Where the carrier leaves its orbital on the defect, the difference of the two curves is extended as a straight line. Levels have Kumagai and Oba's correction (Phys. Rev. B 89, 195205), and count from that method's own band edges. The ions beyond the cell are added, as a second vibration that a point charge displaces, to the relaxation energies, Huang–Rhys factors, light, barriers and cross-sections. Cross-sections follow Alkauskas, Yan and Van de Walle (Phys. Rev. B 90, 075202), on each method's anharmonic curves. All take HSE06's electron–phonon coupling with the bands within 26 meV of the edge, uncorrected for the cell's charge, and a point charge's Sommerfeld factor at HSE06's harmonic mean mass. That analysis is by our own code. There is no spin–orbit coupling, dispersion term, vibrational entropy or narrowing of the gap by vibrations.", "lab_check": {"result": "This kind missed most of the marks that were set before it was compared with measurements. Only its levels passed. The figures are HSE06's, mostly for Si, Ge and GaN, and no gate oxide or silicon nitride was checked.", "levels": "Passed in HSE06 and DD-r²SCAN, and missed in the other two. 55 of 57 were found, and missed by 0.13 eV on average (10% of the gap), and by up to 0.67. DD-r²SCAN's missed by 0.13, HISS's by 0.18 and r²SCAN's by 0.28. Differences within a host missed by 0.14 eV, which is 90% of their mean size, though those over 0.2 eV had the right sign in 93% of pairs. The only three in oxides (Ga₂O₃ and ZnO) were all about 0.4 eV too shallow (34 to 71% of their depth). HSE06's gaps of GaN and AlN are 8% too narrow, and the other hybrids' 5 to 16% too wide. Oxides' gaps may be further off.", "relaxation_energies": "Missed. 20 were too large by 0.17 eV on average (53% of the measured mean), as an offset and not a factor, and the other hybrids' were larger still. In GaN about 0.07 eV of that comes from how the measured ones are defined. Changes within a host were good to 28%, and those over 0.1 eV had the right sign in 96% of pairs. Ten phonon energies were 37% too low, largely as they leave out the ions beyond the cell.", "light": "Missed. All 16 energies were too low, by 0.45 eV on average (17%; DD-r²SCAN's missed by 12% and HISS's by 11%) and by up to 1.3 in ZnO, though changes over 0.2 eV within a host all had the right sign. Ten widths in GaN were within 11% on average, but their order was unreliable.", "cross_sections": "Missed badly. 30 of 44 got a value. The 16 that release under three times their relaxation energy were off by a median factor of 10, and by up to 10⁵. The other 14 were off by a median factor of about 6,000, and by up to 10¹⁰ or more, nearly all too low, as were all 7 at attractive centres.", "barriers": "Missed. The cross-sections' own had a value for only 11, which missed by 0.02 eV on average, or as much as their size. Of the 16 classical barriers on the curves, 8 were under 0.1 eV, and the rest were 0.12 to 2.3 eV. So a high barrier or a small cross-section here doesn't show that the real capture is slow."}, "known_error": "A random sample, of 69 levels of 25 defects, was repeated in HSE06 in a cell about twice as large, at one k-point. In gaps over 2 eV the levels moved by 0.3% of the gap on average, the relaxation energies by 1.5% of their mean and the barriers by 5% of theirs. In narrower gaps those were 1.3%, 7% and 27%, the last mostly in a few cases. Cross-sections typically moved under twofold, but at worst by over 10⁵ (in Ge). By the later, fuller set of those repeats, about one in nine distances between the minima, and one in seven Huang–Rhys factors, moved by 10% or more. Searching 26 crossings in all coordinates changed their barriers by about 20% of their mean, and lowered 5 by over 0.1 eV. In a small cell, VASP's HSE06 repeated 172 sums of the two relaxation energies to 0.3% of their mean in the wider gaps, and to 0.5% in the narrower. In one more it ended in another electronic state, and was 55% higher. A barrier that rests on an extended curve is rough. Searching 47 defects again, with three times the random moves, found a state that was over 0.1 eV lower at 5 of their 154 stable charges (3%), all in oxides.", "definitions": "Q is the mass-weighted distance along the straight line from the higher charge's minimum (x = 0) to the lower's (x = 1). A charge's relaxation energy is its energy at the other's structure above its own minimum. Its phonon energy is from the cell's curvature along Q about that minimum, and its Huang–Rhys factor counts the phonons in its relaxation. A barrier on the curves is the least classical energy at which the two states meet, with the carrier at its band's edge. Tunnelling or a crossing off the line can make a real activation energy far lower, and a repulsive centre's field adds to it. Marcus's is (released − λ)²/4λ, for the mean relaxation energy λ, where the two are within twofold. A capture is inverted if it releases more than the final charge's relaxation energy. Light's energies are vertical ones, between the level and that band's edge. They're given where they lie in the gap and both charges keep the carrier on the defect, and don't show that it glows. A width is at half height, for a Gaussian. It takes one vibration along the line for all those in the cell, and so is narrower than they would give wherever soft and stiff ones both take part. A cross-section is for direct capture by many phonons alone, into one final structure, and is the coefficient over √(3kT/m), with the density-of-states mass. It leaves out capture through excited or hydrogen-like states, other vibrations, Auger capture and light, so a real one can be far larger. The carrier is taken to be in its band, though many oxides trap holes by themselves. A host's atom between the sites, with an empty site beside it, has sometimes just swung aside by about 1 Å, with its bonds whole. A small v is a vacancy.", "notes_with_values_in_HSE06_unless_they_name_another_method": ["This host has a very soft polar vibration, so its values depend more than most on the cell and the lattice.", "In this host HSE06 traps a hole with no defect, about 0.23 eV from its band's edge, and an electron about 0.21 eV from its own. So a defect binds one only by as much as its level is deeper than that.", "Some of these results are doubtful; see the notes after them."], "band_gap_eV": {"HSE06": 3.42, "DD-r²SCAN": 3.47, "HISS": 4.16, "r²SCAN": 2.22}, "level_above_valence_band_eV": {"HSE06": 0.78, "DD-r²SCAN": 0.79, "HISS": 0.79, "r²SCAN": 0.53}, "distance_between_the_minima_u½Å": {"HSE06": 3.55, "DD-r²SCAN": 3.3, "HISS": 2.35, "r²SCAN": 2.86}, "longest_move_of_an_atom_Å": {"HSE06": 0.13, "DD-r²SCAN": 0.14, "HISS": 0.14, "r²SCAN": 0.14}, "part_of_each_relaxation_energy_from_ions_beyond_the_cell_eV": 0.26, "states": [{"charge": 1, "net_spin_μB": 1, "structure_in_HSE06": "One Cr lies on a 6-fold site of Ti, with 6 O at 1.61 to 2.26 Å.", "relaxation_is_a_rough_one_from_an_extended_curve_in": "r²SCAN", "relaxation_energy_eV": {"HSE06": 0.99, "DD-r²SCAN": 0.96, "HISS": 1.1, "r²SCAN": 0.85}, "phonon_energy_meV": {"HSE06": 25, "DD-r²SCAN": 27, "HISS": 42, "r²SCAN": 29}, "Huang_Rhys_factor": {"HSE06": 32.0, "DD-r²SCAN": 29.0, "HISS": 23.0, "r²SCAN": 23.0}}, {"charge": 0, "net_spin_μB": 2, "structure_in_HSE06": "One Cr lies on a 6-fold site of Ti, with 6 O at 1.76 to 2.09 Å.", "relaxation_energy_eV": {"HSE06": 1.1, "DD-r²SCAN": 1.05, "HISS": 1.22, "r²SCAN": 0.88}, "phonon_energy_meV": {"HSE06": 23, "DD-r²SCAN": 24, "HISS": 35, "r²SCAN": 24}, "Huang_Rhys_factor": {"HSE06": 39.0, "DD-r²SCAN": 36.0, "HISS": 30.0, "r²SCAN": 29.0}}], "electron_capture": {"reaction": "Cr_Ti(+1) + e⁻ → Cr_Ti(0)", "centre": "attractive", "energy_released_eV": {"HSE06": 2.64, "DD-r²SCAN": 2.68, "HISS": 3.37, "r²SCAN": 1.69}, "Marcus's_barrier_eV": {"HSE06": 0.61, "DD-r²SCAN": 0.69, "HISS": 1.05, "r²SCAN": 0.2}, "emitted_light_eV": {"HSE06": 1.55, "DD-r²SCAN": 1.63, "HISS": 2.15, "r²SCAN": 0.81}, "its_width_at_0_K_eV": {"HSE06": 0.5, "DD-r²SCAN": 0.5, "HISS": 0.6, "r²SCAN": 0.47}, "doubts_on_the_cross_section": "The coupling along the line is very weak, as it is where symmetry forbids it, so other vibrations, or a band just past the edge, may carry the capture. An attractive centre often captures much faster through its hydrogen-like states.", "direct_multiphonon_cross_section_at_300_K_cm²": {"HSE06": 3.1e-23, "DD-r²SCAN": 5.3e-24, "HISS": "under 1e-24", "r²SCAN": 4.3e-20}, "in_HSE06": {"coupling_eV_per_u½Å": 0.0023, "coupling_taken_at": "Cr_Ti(+1)", "Sommerfeld_factor_at_300_K": 1.1, "coefficient_at_300_K_cm³_per_s": 3.9e-16, "cross_section_cm²": {"150 K": 2.9e-24, "450 K": 2.6e-22}, "its_activation_energy_near_300_K_eV": 0.12}}, "hole_capture": {"reaction": "Cr_Ti(0) + h⁺ → Cr_Ti(+1)", "centre": "neutral", "energy_released_eV": {"HSE06": 0.78, "DD-r²SCAN": 0.79, "HISS": 0.79, "r²SCAN": 0.53}, "barrier_rests_on_an_extended_curve_in": "r²SCAN", "barrier_on_the_curves_eV": {"HSE06": 0.01, "DD-r²SCAN": 0.01, "HISS": 0.03, "r²SCAN": 0.03}, "Marcus's_barrier_eV": {"HSE06": 0.02, "DD-r²SCAN": 0.01, "HISS": 0.03, "r²SCAN": 0.03}, "absorbed_light_that_frees_the_carrier_eV": {"HSE06": 1.87, "DD-r²SCAN": 1.84, "HISS": 2.01, "r²SCAN": 1.41}, "doubts_on_the_cross_section": "The coupling along the line is very weak, as it is where symmetry forbids it, so other vibrations, or a band just past the edge, may carry the capture.", "direct_multiphonon_cross_section_at_300_K_cm²": {"HSE06": 1.6e-17, "DD-r²SCAN": 1.7e-17, "HISS": 4.1e-18, "r²SCAN": 5.4e-18}, "its_range_among_the_hybrids_in_decades": 0.6, "in_HSE06": {"coupling_eV_per_u½Å": 0.0008, "coupling_taken_at": "Cr_Ti(+1)", "Sommerfeld_factor_at_300_K": 1.0, "coefficient_at_300_K_cm³_per_s": 1.2e-10, "cross_section_cm²": {"150 K": 2.5e-17, "450 K": 1.2e-17}, "its_activation_energy_near_300_K_eV": -0.02}}, "agreement_between_methods": {"the_level_lies": {"in the gap's lower half": "HSE06, DD-r²SCAN, HISS and r²SCAN"}, "the_lower_barrier_on_the_curves_is": {"the hole's": "HSE06, DD-r²SCAN, HISS and r²SCAN"}, "the_electron's_capture_is": {"inverted": "HSE06, DD-r²SCAN, HISS and r²SCAN"}, "the_hole's_capture_is": {"not inverted": "HSE06, DD-r²SCAN, HISS and r²SCAN"}, "range_of_λ_among_the_hybrids_as_percent_of_its_mean": 14}, "atoms_in_HSE06": {"orbital_that_takes_the_carrier": "By Löwdin's projections at x = 0.5 and one k-point, which can make like atoms differ, it has 60% on Cr1 (mostly d), 10% on O1 (mostly p) and 5% on O3 (mostly p), and 1% on the half of the atoms that is furthest from the defect.", "bonds_and_near_distances_that_change_most_Å_from_+1_to_0": ["O6–Cr1 2.259 → 2.086", "O1–Cr1 1.613 → 1.763", "O3–Ti4 2.051 → 1.905", "O1–Ti2 2.228 → 2.088", "O1–Ti3 2.227 → 2.089", "Ti1–O2 2.008 → 1.878"], "columns": "atom | place at x = 0, in Å from the defect's middle | move to x = 1, in Å | moments at x = 0 and 1, in μB | Bader charges likewise", "nearest_atoms": ["Cr1 | 0.00 0.00 0.00 | -0.12 0.05 0.00 | 1.08 1.93 | 2.27 2.16", "O1 | 1.10 -1.18 0.00 | 0.03 -0.02 0.00 | -0.11 -0.07 | -0.92 -1.12", "O2 | 0.66 1.01 -1.38 | 0.02 0.02 -0.08 | 0.00 0.01 | -1.13 -1.19", "O3 | 0.66 1.01 1.38 | 0.03 0.02 0.09 | 0.00 0.02 | -1.14 -1.19", "O4 | -1.08 -0.72 -1.41 | -0.02 -0.03 -0.06 | 0.01 0.02 | -1.17 -1.20", "O5 | -1.08 -0.71 1.41 | -0.02 -0.03 0.05 | 0.01 0.01 | -1.17 -1.19", "O6 | -1.64 1.56 0.00 | 0.04 -0.03 0.00 | 0.00 0.00 | -1.15 -1.19", "Ti1 | -0.24 0.11 -2.93 | 0.10 0.07 0.01 | 0.01 0.01 | 2.47 2.46", "Ti2 | 2.20 -2.29 -1.59 | -0.09 0.05 0.07 | 0.00 0.01 | 2.42 2.45", "Ti3 | 2.21 -2.28 1.59 | -0.04 0.09 -0.07 | 0.00 0.01 | 2.42 2.45", "Ti4 | 2.07 2.50 1.46 | -0.07 -0.09 0.00 | 0.01 0.01 | 2.46 2.45"]}, "curves_in_HSE06": {"columns": "x | Q in u½Å | the cell's energy in eV above its own minimum, of Cr_Ti(+1) | of Cr_Ti(0). Brackets mark a point that the curve leaves out, as one charge's electrons are changing their state there or before it, and a dash one that wasn't obtained.", "points": ["-1.36 | -4.82 | 2.638 | (5.310)", "-1.05 | -3.73 | 1.436 | 4.167", "-0.73 | -2.61 | 0.636 | 2.824", "-0.41 | -1.44 | 0.176 | 1.756", "0.00 | 0.00 | 0.000 | 0.839", "0.25 | 0.89 | 0.055 | 0.461", "0.50 | 1.78 | 0.207 | 0.202", "0.75 | 2.66 | 0.437 | 0.050", "1.00 | 3.55 | 0.734 | 0.000", "1.42 | 5.04 | (0.934) | 0.144", "1.85 | 6.57 | – | 0.623", "2.25 | 7.98 | – | 1.441", "2.62 | 9.30 | – | 2.655"]}, "host_crystal": {"primitive_cell_Å": ["0.0000 0.0000 2.9532", "4.5962 0.0000 0.0000", "0.0000 4.5962 0.0000"], "supercell_matrix": [[3, 0, 2], [-3, 2, 0], [-3, 0, 2]], "nearest_image_Å": 12.8, "means_over_directions_in_r²SCAN": {"optical_permittivity": 7.0, "static_permittivity": 562.0, "mean_longitudinal_optical_phonon_meV": 95}, "masses_of_one_band_and_valley_in_HSE06": {"electron": {"density_of_states": 0.89, "harmonic_mean": 0.84}, "hole": {"density_of_states": 2.6, "harmonic_mean": 2.6}}}, "notes_on_the_results": {"notes_with_values_in_HSE06_unless_they_name_another_method": ["At the other charge's structure Cr_Ti(+1) has a lower electronic state than the one whose values are given: by 0.05 eV in DD-r²SCAN (net spin 1 μB)."]}, "run_times": ["HSE06 relaxation and search for lower electronic states in our DFT code, 3 runs (144 atoms): 33 to 110 s each on one H100.", "HSE06 in our DFT code: both charges' relaxations, the points of both curves, and the searches for lower electronic states (144 atoms): 272 s on one H100.", "HSE06 relaxation of the perfect supercell, and band edges in the primitive cell, in our DFT code (144 atoms): 18 s on one H200.", "HSE06 electron–phonon couplings with the band edges in our DFT code (144 atoms): 84 s on one H100.", "DD-r²SCAN in our DFT code: both charges' relaxations, the points of both curves, and the searches for lower electronic states (144 atoms): 280 s on one H100.", "DD-r²SCAN relaxation of the perfect supercell, and band edges in the primitive cell, in our DFT code (144 atoms): 30 s on one H200.", "HISS in our DFT code: both charges' relaxations, the points of both curves, and the searches for lower electronic states (144 atoms): 332 s on one H100.", "HISS relaxation of the perfect supercell, and band edges in the primitive cell, in our DFT code (144 atoms): 29 s on one H100.", "r²SCAN in our DFT code: both charges' relaxations, the points of both curves, and the searches for lower electronic states (144 atoms): 1,489 s on 32 vCPUs (AMD EPYC 9755).", "r²SCAN relaxation of the perfect supercell, and band edges in the primitive cell, in our DFT code (144 atoms): 14 s on 32 vCPUs (AMD EPYC)."]}